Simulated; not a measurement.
{"formula": "BaLaAlSe4", "space_group": "P2_1/m", "property": "band gap under pressure", "method": {"name": "r²SCAN+rVV10, from cells of slightly less and more volume with the shape and atoms relaxed, at 0 K", "program": "dft", "known_error": "In our tests of r²SCAN on nine mostly stiff crystals without moments, the gap's dE/d ln V was on average 1.0 eV from the measured one and its dE/dP 7 meV per GPa, though a soft crystal's error per GPa can be many times that."}, "notes": ["The remaining notes are on the crystal's structure and ground state.", "The gap in r²SCAN+rVV10 is typically 20 to 30% too narrow, by our tests."], "caution": "Some of these results are doubtful; see the notes after them.", "values": {"gap_slope_with_pressure_meV_per_GPa": -85.3, "gap_slope_with_log_volume_eV": 3.34, "least_direct_gap_slope_with_log_volume_eV": 3.71, "hydrostatic_bulk_modulus_GPa": 39.2}, "structure": {"cell": {"a": 6.908, "b": 6.964, "c": 8.811, "beta": 107.99}, "sites": [["Ba", "2e", 0.241, 0.25, 0.4353], ["La", "2e", 0.2715, 0.25, 0.9454], ["Al", "2e", 0.7236, 0.25, 0.8129], ["Se", "2e", 0.9174, 0.25, 0.6347], ["Se", "2e", 0.9217, 0.25, 0.0836], ["Se", "4f", 0.4904, 0.5088, 0.764]], "relaxed_in": "r²SCAN+rVV10", "starting_structure": "a calculated one from the Alexandria database"}, "ground_state": {"method": "r²SCAN+rVV10", "program": "dft", "energy_above_hull_meV_per_atom": 8, "band_gap_eV": 1.66, "magnetic_order": "none"}, "notes_on_the_results": {"notes": ["With 2% less and more volume (steps of 0.02 in ln V), and the shape and atoms relaxed, the pressure changes by +0.83 and −0.74 GPa, which is a bulk modulus of 39.2 GPa. Each 1% of volume changes a by 0.36%, b by 0.39% and c by 0.21%, and the angles too.", "The r²SCAN+rVV10 gap changes by −70 meV when squeezed and by +63 meV when stretched, so dE/d ln V is 3.34 eV and dE/dP is −85.3 meV per GPa.", "The least direct gap changes by −80 meV when squeezed and by +69 meV when stretched, so its dE/d ln V is 3.71 eV and its dE/dP is −94.6 meV per GPa.", "In this method a strain lowers the structure's energy, so it is mechanically unstable, and these results are for it with its symmetry kept."]}, "run_times": {"this_property": ["r²SCAN+rVV10 relaxation in a fixed cell, 9 runs (14 atoms, 96 k-points): from 20 s (3 steps) to 44 s (5 steps) on 16 vCPUs (AMD EPYC), summing to 4.3 min.", "r²SCAN+rVV10 single point with band energies, 3 runs (14 atoms, 24 k-points): from 12 s (bands at 51 k-points) to 18 s (bands at 40 k-points) on 16 vCPUs (AMD EPYC), summing to 44 s.", "Together these used 80 vCPU-minutes."]}}